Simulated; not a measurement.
{"formula": "Rb2HgSnTe4", "space_group": "I-42m", "property": "Seebeck coefficient against doping and temperature", "of": {"carriers": "holes"}, "method": {"name": "Boltzmann equation at a constant relaxation time, on r²SCAN's bands with spin–orbit coupling and without rVV10", "program": "The DFT code and BoltzTraP2 26.3.1", "known_error": "In our tests on 18 doped crystals with gaps under 1 eV in r²SCAN, it missed 76 measured coefficients by 24 μV/K in the median, and nine in ten by under 100."}, "notes": ["BoltzTraP2 interpolated the bands from 107 k-points that symmetry leaves distinct, and misses further points near the edges by about 2 meV.", "The undoped values hang on the gap, and the coefficient above all on the assumption that electrons and holes have the same relaxation time. At 300 and 600 K they hold only for a perfect crystal, since a real one's defects can outnumber so few carriers. At 300 K the coefficient can be tens of μV/K off, since the sums count no state over 18 kT from the Fermi level.", "Each mass is that of one parabolic band with as many holes and the same conductivity or Seebeck coefficient. Those are of the holes alone, and count the undoped crystal's own among them.", "The values without an axis are for grains of all orientations side by side.", "While one sign of carrier conducts, the coefficient depends on how the relaxation time changes with energy, and not on its length. The second set of values has scattering in proportion to the density of states, which in doped crystals missed measurements by more, nearly always falling short, and sometimes had the wrong sign.", "Doping only moves the Fermi level in the static crystal's bands, which is crude at 10²¹ per cm³. Phonon drag and polarons are left out, and whether the crystal can be so doped or so heated isn't calculated.", "The remaining notes are on the crystal's structure and ground state.", "Without spin–orbit coupling, a narrow gap in r²SCAN+rVV10 of a compound of Sb, Te, Hg or Tl can be too wide as well as too narrow.", "With spin–orbit coupling a gap in r²SCAN+rVV10 is usually too narrow, so it needn't be nearer the real one than the gap without."], "caution": "Some of these results are doubtful; see the notes after them.", "values": {"net_doping_per_cm3": [1e+18, 1e+19, 1e+20, 1e+21], "seebeck_coefficient_microvolt_per_K": {"300 K": [496, 306, 154, 52], "600 K": [588, 433, 248, 91], "900 K": [-106, 414, 298, 121]}, "seebeck_coefficient_with_scattering_by_density_of_states_microvolt_per_K": {"300 K": [397, 208, 77, 20], "600 K": [281, 330, 160, 36], "900 K": [-372, 11, 209, 58]}, "seebeck_coefficient_by_axis_microvolt_per_K": {"a": {"300 K": [483, 293, 144, 51], "600 K": [575, 421, 238, 88], "900 K": [-122, 402, 291, 118]}, "c": {"300 K": [528, 335, 173, 53], "600 K": [610, 454, 264, 96], "900 K": [-79, 433, 309, 126]}}, "conductivity_over_relaxation_time_1e18_per_ohm_m_s": {"300 K": [0.027, 0.26, 2.3, 22], "600 K": [0.024, 0.23, 2.2, 19], "900 K": [0.12, 0.22, 1.9, 16]}, "conductivity_over_relaxation_time_by_axis_1e18_per_ohm_m_s": {"a": {"300 K": [0.029, 0.28, 2.3, 19], "600 K": [0.023, 0.22, 2.0, 16], "900 K": [0.11, 0.2, 1.7, 14]}, "c": {"300 K": [0.024, 0.24, 2.5, 28], "600 K": [0.026, 0.25, 2.6, 25], "900 K": [0.13, 0.26, 2.3, 21]}}, "undoped_seebeck_coefficient_microvolt_per_K": {"300 K": -580, "600 K": -315, "900 K": -230}, "undoped_seebeck_coefficient_with_scattering_by_density_of_states_microvolt_per_K": {"300 K": -970, "600 K": -535, "900 K": -368}, "undoped_seebeck_coefficient_by_axis_microvolt_per_K": {"a": {"300 K": -539, "600 K": -323, "900 K": -240}, "c": {"300 K": -662, "600 K": -302, "900 K": -212}}, "undoped_conductivity_over_relaxation_time_1e18_per_ohm_m_s": {"300 K": 8.2e-06, "600 K": 0.0097, "900 K": 0.13}, "undoped_conductivity_over_relaxation_time_by_axis_1e18_per_ohm_m_s": {"a": {"300 K": 8.2e-06, "600 K": 0.0094, "900 K": 0.13}, "c": {"300 K": 8.3e-06, "600 K": 0.01, "900 K": 0.15}}, "undoped_carriers_of_each_sign_per_cm3": {"300 K": 70000000000000.0, "600 K": 9.1e+16, "900 K": 1.4e+18}, "fermi_level_below_the_valence_band_top_eV": {"300 K": [-0.08, -0.02, 0.06, 0.24], "600 K": [-0.23, -0.11, 0.02, 0.22], "900 K": [-0.36, -0.23, -0.05, 0.19]}, "conductivity_mass_in_electron_masses": {"300 K": [1.0, 1.1, 1.2, 1.3], "600 K": [1.2, 1.2, 1.3, 1.5], "900 K": [1.4, 1.4, 1.5, 1.8]}, "seebeck_mass_in_electron_masses": {"300 K": [1.0, 1.1, 1.4, 1.7], "600 K": [1.4, 1.5, 1.5, 1.6], "900 K": [1.5, 1.5, 1.6, 1.5]}, "highest_power_factor_over_relaxation_time_1e10_W_per_m_K2_s": {"300 K": 7.4, "600 K": 19, "900 K": 27}, "doping_at_that_power_factor_per_cm3": {"300 K": 4e+20, "600 K": 5e+20, "900 K": 5e+20}, "seebeck_coefficient_at_that_power_factor_microvolt_per_K": {"300 K": 86, "600 K": 141, "900 K": 169}, "with_a_coefficient_of_at_least_100_microvolt_per_K": {"highest_power_factor_over_relaxation_time_1e10_W_per_m_K2_s": {"300 K": 7.2}, "doping_at_that_power_factor_per_cm3": {"300 K": 3e+20}, "seebeck_coefficient_at_that_power_factor_microvolt_per_K": {"300 K": 101}}, "gap_of_these_bands_eV": 0.61}, "structure": {"cell": {"a": 8.789, "c": 7.418}, "sites": [["Rb", "4c", 0, 0.5, 0], ["Hg", "2a", 0, 0, 0], ["Sn", "2b", 0, 0, 0.5], ["Te", "8i", 0.1726, 0.1726, 0.2615]], "relaxed_in": "r²SCAN+rVV10", "starting_structure": "a measured one from the Crystallography Open Database"}, "ground_state": {"method": "r²SCAN+rVV10", "program": "dft", "energy_above_hull_meV_per_atom": 0, "magnetic_order": "none"}, "notes_on_the_results": {"notes": ["The undoped crystal's own electrons and holes change the coefficient by 10 μV/K or more up to 10¹⁸ per cm³ at 600 K and up to 10¹⁹ at 900 K, and the second set's often at heavier doping and lower temperature too. Those values, of which some even have their sign reversed, hang on the gap, and on giving electrons and holes the same relaxation time. r²SCAN usually makes a gap too narrow. HSE06 gives these bands a gap of 1.00 eV.", "The bands have a gap of 0.61 eV, against a gap of 0.82 eV without spin–orbit coupling.", "Within 0.3 eV of their top, the valence bands have maxima at Γ (one valley) and at Γ (one valley, 0.12 eV lower).", "The highest power factor is sought among the dopings of 10¹⁷ to 10²¹ per cm³ that give the coefficient the carriers' own sign, and leave the Fermi level within 0.5 eV of the gap. At 300 K its coefficient is under 100 μV/K in size, so the carriers' own conduction of heat would leave a poor thermoelectric."]}, "run_times": {"this_property": ["r²SCAN single point, 2 runs (8 atoms): 11 s (32 k-points) and 14 s (5×5×5 k-mesh) on 4 vCPUs (AMD EPYC).", "r²SCAN single point with band energies, 3 runs (8 atoms, 32 k-points): from 11 s (bands at 9 k-points) to 20 s (bands at 38 k-points) on 4 vCPUs (AMD EPYC), summing to 43 s.", "r²SCAN+SOC single point with band energies, 3 runs (8 atoms, 32 k-points): from 11 s (bands at 18 k-points) to 25 s (bands at 94 k-points) on 16 vCPUs (AMD EPYC), summing to 50 s.", "BoltzTraP2, band interpolation and Boltzmann transport (8 atoms, 14 bands, 107 irreducible k-points): 6 s on 4 vCPUs (AMD EPYC).", "BoltzTraP2, band interpolation and search for valleys (8 atoms, 14 bands, 107 irreducible k-points): 3 s on 4 vCPUs (AMD EPYC).", "Together these used 18 vCPU-minutes."]}}